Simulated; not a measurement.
{"material": "Fm-3m ScS(100) on P6₃/mmc Pm(0001)", "family": "joints between two conductors", "design": {"substrate": "Pm", "film": "ScS", "fit": 1}, "method": "One abrupt interface between two stoichiometric slabs in vacuum, at 0 K, with the film strained to the substrate. Indices are on the axes of each space group's standard setting. Each crystal was relaxed beforehand in r²SCAN+rVV10 in VASP. The learned potential PET-MAD ranked its faces and endings, and with D3 chose the arrangement, and but for magnetic metals and some other magnets set the film's thinning and inner displacements and each slab's far face, which DFT holds as they are. r²SCAN+rVV10 in our DFT code (PAW, 480 eV, dipole correction) relaxed up to 6 Å on each side of the interface, and the same atoms of each slab alone, for up to three pairs of endings. The values are those of the pair with the highest work of separation less the cost of its two cuts, which is the potential's less what the bare slabs gain in DFT.", "check_against_measurements": {"summary": "The works were compared with published values for 30 pairs. The 6 pairs of solid elements, whose values rest on estimated surface energies, were 0.27 J/m² off (root mean square), but the 24 of a metal on a carbide, nitride or boride, mostly measured as liquid drops and then raised by 28% (the median by which the solid metals' calculated surface energies exceed their liquids' measured surface tensions), were 1.3 J/m² too high on average, and their differences hardly beat predicting none (1.15 against 1.26 J/m²). The work functions of 41 faces, nearly all of elements, were 0.31 eV off, and 0.11 eV too low on average. Works between other compounds, and the distance, are unchecked. About a fifth of the library was added after this comparison: most of its magnets, ordered alloys and semimetals, every crystal of over 24 atoms, and those with Pr, Nd or a noble gas.", "properties": {"work of separation": {"bar": "missed, with an error in a change of 1.18 J/m², against a bar of 0.45 and 1.44 for predicting no change", "least_change_taken_as_resolved": "1.45 J/m²"}, "contact potential": {"bar": "missed, with an error in a change of 0.41 eV, against a bar of 0.30 and 0.82 for predicting no change", "least_change_taken_as_resolved": "0.45 eV"}}}, "warnings": ["The 4f electrons of Pm are held in the core, as for a trivalent atom, by pslibrary's PAW files with an added f projector that was set by agreement with VASP.", "Nothing tests how far the two crystals would react in time, or whether this interface could be grown. Other faces, endings or oxygen contents can give very different values."], "caution": "Some of these results are doubtful; see the notes after them.", "substrate": {"formula": "Pm", "space_group": "P6_3/mmc", "lattice_lengths_A": [3.66, 3.66, 11.747], "face": "(0001)", "cells_in_the_ending": 1, "outer_planes_before_relaxing": "Pm, Pm at 2.9 Å", "bare_work_function_eV": 3.35}, "film": {"formula": "ScS", "space_group": "Fm-3m", "lattice_lengths_A": [5.205, 5.205, 5.205], "face": "(100)", "cells_in_the_ending": 1, "outer_planes_before_relaxing": "ScS, ScS at 2.6 Å", "on_the_relaxed_bare_face": "each element's outermost atom lies at a depth of 0.0 Å for S and 0.3 Å for Sc", "note": "The lattice lengths are the unstrained crystal's, and the bare levels the strained film's.", "bare_work_function_eV": 2.71}, "fit": "5 cells of ScS(100) on 6 of Pm(0001), with [011] along [11-20], in 69.6 Å² and 74 atoms; the film is strained by +3.4% and −0.5% in the plane and −0.2% along its normal", "values": {"work_of_separation_J_per_m2": 1.51, "shortest_distance_across_A": 2.79, "contact_potential_eV": -0.64}, "standard_errors": {}, "definitions": {"work_of_separation_J_per_m2": "The energy to part the interface into two relaxed slabs, with the film still strained.", "shortest_distance_across_A": "The shortest distance between an atom of the substrate and one of the film.", "contact_potential_eV": "The film's work function less the substrate's, on the bare faces that join."}, "search": ["the learned potential PET-MAD, with D3's dispersion, relaxed 32 placings, and has a work of separation of 1.49 J/m² for this one", "Pm ends, before relaxing and in one cell of its face, in Pm, Pm at 2.9 Å", "ScS ends, before relaxing and in one cell of its face, in ScS, ScS at 2.6 Å", "the potential has no spin, and was given La in place of Pm"], "other_endings": [], "bonding": "shortest distance across 2.79 Å (S–Pm, the film's atom first); contacts within 1.17 times their covalent radii and 0.7 Å of both atoms' shortest: S–Pm 7.2 per nm² at 2.79–2.92 Å, Sc–Pm 4.3 per nm² at 3.49–3.74 Å", "structure": {"cell_A": [[3.66, 0.0, 0.0], [0.0, 19.02, 0.0], [0.0, 0.0, 35.84]], "symbols": "Pm Pm Pm Pm Pm Pm Pm Pm Pm Pm Pm Pm Pm Pm Pm Pm Pm Pm Pm Pm Pm Pm Pm Pm Sc S Sc S Sc S Sc S Sc S Sc S Sc S Sc S Sc S Sc S Sc S Sc S Sc S Sc S Sc S Sc S Sc S Sc S Sc S Sc S Sc S Sc S Sc S Sc S Sc S", "substrate_atoms": 24, "positions_from_the_learned_potential_A": [[0.02, 2.11, 6.82], [0.02, 19.01, 9.67], [2.33, 1.49, 12.9], [3.59, 0.6, 15.76], [1.85, 5.28, 6.82], [1.85, 3.16, 9.67], [0.86, 4.61, 12.33], [0.0, 3.98, 15.78], [0.02, 8.45, 6.82], [0.02, 6.33, 9.67], [2.99, 8.11, 12.26], [1.87, 6.46, 14.72], [1.85, 11.62, 6.82], [1.85, 9.5, 9.67], [1.52, 11.21, 12.91], [0.05, 8.87, 15.78], [0.02, 14.79, 6.82], [0.02, 12.67, 9.67], [2.46, 14.34, 12.98], [0.37, 12.33, 15.76], [1.85, 17.96, 6.82], [1.85, 15.84, 9.67], [1.19, 17.48, 13.03], [3.46, 15.8, 15.73], [1.86, 10.22, 28.74], [0.03, 8.32, 29.02], [0.04, 8.32, 26.35], [1.86, 10.22, 26.28], [1.86, 10.23, 23.74], [0.03, 8.32, 23.74], [0.04, 8.33, 21.15], [1.87, 10.23, 21.17], [1.89, 10.28, 18.62], [0.04, 8.35, 18.6], [1.86, 6.42, 28.74], [0.03, 4.52, 29.02], [0.04, 4.52, 26.35], [1.86, 6.42, 26.28], [1.86, 6.42, 23.74], [0.03, 4.52, 23.74], [0.03, 4.51, 21.15], [1.86, 6.42, 21.09], [1.87, 6.43, 18.39], [0.03, 4.49, 18.6], [1.86, 2.61, 28.74], [0.03, 0.71, 29.02], [0.04, 0.71, 26.35], [1.86, 2.61, 26.28], [1.86, 2.62, 23.74], [0.03, 0.72, 23.74], [0.03, 0.7, 21.16], [1.86, 2.6, 21.16], [1.85, 2.55, 18.61], [0.01, 0.67, 18.62], [1.86, 17.83, 28.74], [0.03, 15.93, 29.02], [0.04, 15.93, 26.35], [1.86, 17.83, 26.28], [1.86, 17.83, 23.74], [0.03, 15.93, 23.74], [0.03, 15.93, 21.15], [1.85, 17.82, 21.16], [1.84, 17.8, 18.59], [0.02, 15.92, 18.6], [1.86, 14.03, 28.74], [0.03, 12.12, 29.02], [0.04, 12.13, 26.35], [1.86, 14.03, 26.28], [1.86, 14.03, 23.74], [0.03, 12.13, 23.74], [0.04, 12.13, 21.16], [1.86, 14.03, 21.17], [1.88, 14.04, 18.61], [0.06, 12.16, 18.62]], "relaxed_positions_A": [[0.02, 2.11, 6.82], [0.02, 19.01, 9.67], [2.02, 1.35, 12.87], [3.9, 0.33, 15.85], [1.85, 5.28, 6.82], [1.85, 3.16, 9.67], [0.28, 4.31, 12.43], [-0.31, 3.78, 15.88], [0.02, 8.45, 6.82], [0.02, 6.33, 9.67], [3.21, 8.13, 12.35], [1.6, 6.35, 14.63], [1.85, 11.62, 6.82], [1.85, 9.5, 9.67], [1.5, 10.91, 13.07], [-0.22, 8.93, 15.83], [0.02, 14.79, 6.82], [0.02, 12.67, 9.67], [2.03, 14.08, 12.79], [-0.02, 12.58, 15.79], [1.85, 17.96, 6.82], [1.85, 15.84, 9.67], [0.32, 17.18, 12.77], [2.39, 16.07, 15.77], [1.64, 10.25, 28.74], [-0.19, 8.35, 29.03], [-0.19, 8.35, 26.36], [1.64, 10.25, 26.28], [1.64, 10.25, 23.75], [-0.19, 8.35, 23.75], [-0.19, 8.36, 21.11], [1.63, 10.26, 21.17], [1.64, 10.33, 18.63], [-0.2, 8.4, 18.57], [1.64, 6.45, 28.74], [-0.19, 4.54, 29.03], [-0.19, 4.55, 26.36], [1.64, 6.45, 26.28], [1.64, 6.45, 23.75], [-0.19, 4.55, 23.75], [-0.19, 4.54, 21.12], [1.64, 6.45, 21.07], [1.62, 6.44, 18.37], [-0.2, 4.48, 18.57], [1.64, 2.64, 28.74], [-0.19, 0.74, 29.03], [-0.19, 0.74, 26.36], [1.64, 2.64, 26.28], [1.64, 2.64, 23.75], [-0.19, 0.74, 23.75], [-0.19, 0.74, 21.14], [1.64, 2.64, 21.18], [1.66, 2.56, 18.67], [-0.17, 0.68, 18.6], [1.64, 17.86, 28.74], [-0.19, 15.96, 29.03], [-0.19, 15.96, 26.36], [1.64, 17.86, 26.28], [1.64, 17.86, 23.75], [-0.19, 15.96, 23.75], [-0.19, 15.96, 21.1], [1.64, 17.85, 21.21], [1.63, 17.84, 18.72], [-0.23, 15.96, 18.5], [1.64, 14.05, 28.74], [-0.19, 12.15, 29.03], [-0.19, 12.15, 26.36], [1.64, 14.05, 26.28], [1.64, 14.06, 23.75], [-0.19, 12.15, 23.75], [-0.2, 12.16, 21.13], [1.64, 14.06, 21.19], [1.62, 14.09, 18.7], [-0.19, 12.22, 18.58]], "largest_force_eV_per_A": 0.074}, "notes_on_the_results": {"warnings": ["The joined cell has rearranged, moving an atom of Pm in Pm by 2.0 Å, and another search could end elsewhere.", "In the joined cell, through much of the slab of Pm, some distances between neighbours have changed by about 0.5 Å beyond any strain, so it may no longer have the structure that is named."]}, "run_times": ["structure search with the learned potential PET-MAD and D3 (74 atoms): 118 s on 16 vCPUs (Intel Xeon).", "r²SCAN+rVV10 relaxation of a slab in our DFT code, 3 runs (50 to 74 atoms): 43 to 1,018 s each on 16 vCPUs (Intel Xeon).", "r²SCAN+rVV10 single point of a slab in our DFT code, 2 runs (50 to 74 atoms): 42 to 214 s each on 16 vCPUs (Intel Xeon).", "r²SCAN+rVV10 relaxation of a slab in our DFT code (24 atoms): 372 s on 16 vCPUs (Intel Xeon).", "r²SCAN+rVV10 single point of a slab in our DFT code (24 atoms): 105 s on 16 vCPUs (Intel Xeon)."]}